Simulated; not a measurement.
{"formula": "KHo(CO3)2", "space_group": "C2/c", "property": "vacancy", "of": {"defect": "Ho vacancy", "ends_as": "K on Ho's site, 4.5 Å from a vacancy of K", "charge": 0}, "method": {"name": "r²SCAN supercell, relaxed in a fixed cell", "program": "our DFT code", "known_error": "In 25 pure metals the vacancy's energy was 0.3 eV from the measured one on average and up to 1.1 eV off, and five vacancies other than O's in compounds with a gap were 0.2 to 1.1 eV too low; no alloy or metallic compound was checked, and of magnetic compounds only two oxides, whose O vacancies were 0.3 and 0.9 eV too high."}, "notes": ["It is in a supercell of 100 atoms that repeats every 10.3 Å.", "The 4f electrons of Ho are held in the core, so a vacancy's electrons or holes can't change their number here. If they do in the real crystal, the vacancy takes less energy.", "In the compound the chemical potential of Ho is at most its element's, and wherever it is lower, the vacancy costs less by as much.", "Only the neutral defect was calculated, though in a crystal with a gap a charged one may cost less.", "The remaining notes are on the crystal's structure and ground state.", "Ho is calculated as trivalent, with its 4f electrons held in the core, so their moment and levels are left out. Its PAW file is pslibrary's, regenerated with an added f projector that was set by agreement with VASP.", "The gap in r²SCAN is usually too narrow, but the 4f levels that are left out, above all Pr's and Tb's, can really lie inside a wide gap, and make the real one narrower still."], "caution": "Some of these results are doubtful; see the notes after them.", "structure": {"cell": {"a": 8.352, "b": 9.504, "c": 6.882, "beta": 110.04}, "sites": [["K", "4e", 0, 0.1221, 0.25], ["Ho", "4e", 0, 0.5928, 0.25], ["C", "8f", 0.2304, 0.3747, 0.2533], ["O", "8f", 0.0835, 0.3824, 0.1033], ["O", "8f", 0.1742, 0.2315, 0.7264], ["O", "8f", 0.2329, 0.0221, 0.6193]], "relaxed_in": "r²SCAN", "starting_structure": "a calculated one from the Materials Project"}, "values": {"formation_energy_with_its_atom_put_in_its_element_eV": 15.01, "the_same_with_no_atom_moved_eV": 15.76, "element_as": "hcp Ho (space group P6_3/mmc; taken without spin, though weak 5d moments would lower that metal by about 20 meV per atom in r²SCAN with 4f frozen)", "change_of_net_moment_without_4f_moments_muB": null}, "ground_state": {"method": "r²SCAN", "program": "our DFT code", "energy_above_hull_meV_per_atom": 0, "magnetic_order_without_4f_moments": "none"}, "notes_on_the_results": {"notes": ["Relaxing moves the nearest atoms: 8 O by 0.19 to 0.34 Å outwards. One K atom moves into the empty site and leaves its own, so the defect is an antisite, 4.5 Å from a vacancy of K. The distances that shorten by 0.4 Å or more, to under 3.6 Å, are 2 K–O from 5.24 to 2.49 Å, 2 K–O from 6.33 to 2.51 Å, 2 K–O from 3.98 to 2.73 Å, 2 C–K from 5.83 to 3.50 Å, 2 C–K from 7.50 to 3.58 Å, 2 C–O from 3.77 to 3.35 Å and 5 more, which may include new bonds.", "It has a moment of 2.99 μB. A state with another net moment lies within 0.01 eV of this one, so its moment is unsure. The crystal's gap in r²SCAN is 4.99 eV, and the vacancy leaves 3.0 holes in the valence band or near it. Electrons or holes crowd the band of so small a cell, and an estimate of that, 0.05 eV, has been taken off the energy.", "Many real oxides, nitrides and halides trap a hole on one or two anions beside a cation's vacancy, and a functional without exact exchange tends to spread it. So such a vacancy's empty levels may lie much deeper in the gap, and nothing here shows that it is a shallow acceptor.", "A learned potential (PET-OMat) gave DFT its first guess. It also pushed the atoms around this vacancy to look for other minima, and the lowest that it reached in that way led DFT to the same energy as another starting structure. Eight further starting structures for DFT had a new bond between two of the vacancy's anions, or one anion moved into the empty site. Those gave no clearly lower form. The potential also relaxed nearby atoms of other elements into the empty site. Only its lowest result was a further starting structure for DFT, with one K moved in from 4.5 Å away. That led to the lowest form. No run began with a new bond between the anions around the site that the K left, which might lower the form with the moved K. A form with the site still empty could persist behind a barrier, which wasn't calculated. Such a search can miss a still lower form. Also relaxed: the same site from its first guess, 0.14 eV higher (its largest move is O's 0.34 Å); the same site from a starting structure with bonded anions, 0.25 eV higher (its largest move is O's 2.22 Å and its shortest new contact is O–O at 1.47 Å); the same site from a starting structure with an anion in the empty site, 0.68 eV higher (its largest move is O's 1.55 Å and its shortest new contact is O–O at 1.49 Å); the same site from a starting structure with bonded anions, 0.96 eV higher; the same site from a starting structure with an anion in the empty site, 1.10 eV higher; the same site from a starting structure with an anion in the empty site, 1.37 eV higher. Part of that comparison is only on the relaxation's coarser k-points."]}, "run_times": {"this_property": ["The learned potential PET-OMat, relaxations of a supercell with a vacancy (99 atoms, 1 defect position): 6.4 min on 16 vCPUs (AMD EPYC).", "Our DFT code, r²SCAN relaxation in a fixed cell, 22 runs (99 atoms, 8 k-points): from 56 s (12 steps) to 7.3 min (spin-polarised, 10 steps) on 16 vCPUs, summing to 72 min.", "Our DFT code, r²SCAN single point, 35 runs (99 atoms, spin-polarised): from 36 s (8 k-points) to 9.0 min (18 k-points) on 16 vCPUs, summing to 68 min.", "Our DFT code, r²SCAN single point, 2 runs (20 atoms): 13 s (40 k-points) and 22 s (90 k-points) on 4 vCPUs (Intel Xeon).", "Our DFT code, r²SCAN relaxation in a fixed cell, 3 runs (8 k-points): from 2.2 min (99 atoms, 6 steps) to 4.1 min (99 atoms, spin-polarised, 9 steps) on 16 vCPUs (Intel Xeon), summing to 8.8 min.", "Our DFT code, r²SCAN single point, 8 runs (99 atoms, spin-polarised): from 69 s to 12 min (both of those: 8 k-points) on 16 vCPUs (Intel Xeon), summing to 33 min.", "Together these used 50 vCPU-hours.", "Its runs, timed or not, include those on the perfect crystal, but not any shared ones behind its element's energy.", "Besides those, the learned potential PET-OMat, relaxations with an atom of another element moved into the empty site: 19 min on 16 vCPUs (AMD EPYC), for 64 vacancies at once."]}}